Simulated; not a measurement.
{"formula": "TiPt9Ga2", "space_group": "P4/mmm", "property": "relaxed structure and formation energy", "method": {"name": "r²SCAN", "program": "our DFT code", "known_error": "On alloys and other crystals with few anions or none in our tests, it missed measured formation enthalpies by 0.05 eV per atom and volumes by 1.5% on average. Its competing phases and elements may have used any of our builds. Put on one zero, their energies agreed within 0.13 meV per atom in nine of ten, but about one magnetic run in fifty ended in another state."}, "notes": ["A learned potential took the relaxation's first steps, and DFT finished it. No distortion of lower symmetry was looked for, except any that an order of spins or orbitals brings, so the crystal may be unstable against one.", "The values with spin–orbit coupling rest on a further run, with no atom moved. All the others leave it out. In our tests on six compounds, our DFT code and VASP differed by 0.01 eV per atom on average in the coupling's effect on the formation energy.", "The hull is built from a list of measured and predicted phases of these elements, in the same method. Most of those were relaxed by a learned potential and then loosely by DFT, which in a few left the potential's cell as it was.", "In our tests the cohesive energies of 22 transition metals missed by 0.4 eV per atom on average, and a compound carries its elements' errors in proportion.", "The states at the Fermi level are averaged over about 0.1 eV.", "A label such as Pt1 counts that element's sites, in the structure's order.", "The formation energy is relative to ω-Ti (lower in r²SCAN than its usual form), fcc Pt and α-Ga.", "Our list of phases has no other structure of this formula, so none was compared."], "values": {"formation_energy_eV_per_atom": -0.643, "energy_above_hull_meV_per_atom": 1, "cohesive_energy_eV_per_atom": 5.77, "band_gap_eV": 0.0, "states_at_fermi_level_per_eV_per_atom": 0.58, "unenhanced_sommerfeld_coefficient_mJ_per_K2_per_mol_of_atoms": 1.37, "density_g_per_cm3": 17.96, "volume_Å3_per_atom": 14.97, "magnetic_order": "none", "formation_energy_with_spin_orbit_eV_per_atom": -0.615, "band_gap_with_spin_orbit_eV": 0.0, "states_at_fermi_level_with_spin_orbit_per_eV_per_atom": 0.55, "dimensions_of_bonding": 3, "is_polar": false, "nearest_neighbours_Å": {"Pt–Ga": 2.73, "Pt–Pt": 2.74, "Ti–Pt": 2.74}, "neighbours": {"Ti": "12 Pt (8 at 2.74 and 4 at 2.77 Å) [cuboctahedron]", "Pt1": "8 Pt at 2.74 Å and 4 Ti at 2.77 Å [cuboctahedron]", "Pt2": "4 Ga at 2.73 Å and 8 Pt (4 at 2.77 and 4 at 2.78 Å) [cuboctahedron]", "Pt3": "4 Ga at 2.77 Å and 8 Pt at 2.78 Å [cuboctahedron]", "Pt4": "2 Ti at 2.74 Å, 8 Pt (2 at 2.74, 4 at 2.77 and 2 at 2.78 Å) and 2 Ga at 2.82 Å [cuboctahedron]", "Ga": "12 Pt (4 at 2.73, 4 at 2.77 and 4 at 2.82 Å) [cuboctahedron]"}, "shortest_distances_of_other_pairs_Å": {"Ga–Ga": 3.82, "Ti–Ti": 3.91, "Ti–Ga": 3.96}, "lowest_mixture_of_other_formulas": [{"formula": "TiPt6Ga", "space_group": "P4/mmm", "share_of_atoms": 0.667, "formation_energy_eV_per_atom": -0.726, "structure_is_by_analogy": true}, {"formula": "Pt3Ga", "space_group": "P4/mbm", "share_of_atoms": 0.333, "formation_energy_eV_per_atom": -0.48, "structure_is_from": "the Materials Project"}], "energy_above_that_mixture_meV_per_atom": 1}, "structure": {"cell": {"a": 3.914, "c": 11.726}, "sites": [["Ti", "1a", 0, 0, 0], ["Pt", "1c", 0.5, 0.5, 0], ["Pt", "2e", 0, 0.5, 0.5], ["Pt", "2h", 0.5, 0.5, 0.3321], ["Pt", "4i", 0, 0.5, 0.1636], ["Ga", "2g", 0, 0, 0.3373]], "relaxed_in": "r²SCAN", "before_relaxation": {"source": "a calculated one from the Alexandria database", "space_group": "P4/mmm", "cell": {"a": 3.948, "c": 11.826}, "sites": [["Ti", "1a", 0, 0, 0], ["Pt", "1c", 0.5, 0.5, 0], ["Pt", "2e", 0, 0.5, 0.5], ["Pt", "2h", 0.5, 0.5, 0.3321], ["Pt", "4i", 0, 0.5, 0.1633], ["Ga", "2g", 0, 0, 0.3367]]}}, "notes_on_the_results": {"notes": ["The relaxed crystal is itself among the listed phases, one from Alexandria.", "No lower state came from starting with parallel spins."]}, "run_times": {"relaxation_and_ground_state": ["The learned potential PET-MAD, first guess at the structure, which DFT may not use (12 atoms): 8 s on 4 vCPUs (AMD EPYC).", "Our DFT code, r²SCAN single point, 5 runs (12 atoms): from 11 s (243 k-points, light settings) to 22 s (243 k-points, spin-polarised, light settings) on 4 vCPUs (AMD EPYC), summing to 84 s.", "Our DFT code, r²SCAN relaxation (12 atoms, 196 k-points, 5 steps): 8 s on 16 vCPUs (AMD EPYC).", "Our DFT code, r²SCAN single point with band energies (12 atoms, 256 k-points, bands at 126 k-points): 13 s on 16 vCPUs (AMD EPYC).", "Our DFT code, r²SCAN single point with density of states (12 atoms, 128 k-points, 1,024-point k-mesh for the density of states): 22 s on 4 vCPUs (AMD EPYC).", "Our DFT code, r²SCAN+SOC single point with density of states (12 atoms, 128 k-points, 1,024-point k-mesh for the density of states): 29 s on 16 vCPUs (AMD EPYC).", "Together these used 21 vCPU-minutes."]}}